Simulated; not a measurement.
{"formula": "Ca3LaP3", "space_group": "P2_13", "property": "dielectric response", "method": {"name": "r²SCAN perturbation theory, at 0 K", "program": "dft", "known_error": "In our tests against measurements, in r²SCAN, electronic permittivities of main-group and closed-shell compounds were typically 4% too high (65 crystals), and static ones from 20 to 40 were 16% off (20, mostly measured at room temperature)."}, "notes": ["The indices and the reflectance, at normal incidence, hold well below the gap and above the vibrations, and the polarisability is by Clausius and Mossotti's relation.", "Tensors have x along a and y in the plane of a and b, and a Born tensor is that of the atom at its site's listed position, with a row for each direction of the field. An element's sites are numbered in the structure's order.", "The listed frequencies are harmonic, at Γ and transverse, with each degenerate set given once. Stability away from Γ wasn't calculated.", "The static permittivity is for a cell that keeps its shape, so it leaves out any part from a piezoelectric strain.", "The remaining notes are on the crystal's structure and ground state.", "The gap in r²SCAN is typically 20 to 30% too narrow, by our tests."], "caution": "Some of these results are doubtful; see the notes after them.", "values": {"static_permittivity": 24.1, "electronic_permittivity": 9.25, "ionic_permittivity": 14.9, "refractive_index": 3.04, "principal_refractive_indices": [3.042, 3.042, 3.042], "birefringence": 0.0, "reflectance_below_the_gap": 0.255, "electronic_polarisability_Å3_per_formula_unit": 30.3, "static_permittivity_tensor": [[24.1, 0, 0], [0, 24.1, 0], [0, 0, 24.1]], "electronic_permittivity_tensor": [[9.25, 0, 0], [0, 9.25, 0], [0, 0, 9.25]], "born_charges_e": [{"site": "Ca1", "mean": 2.16, "tensor": [[2.16, 0.23, 0.21], [0.21, 2.16, 0.23], [0.23, 0.21, 2.16]]}, {"site": "Ca2", "mean": 2.22, "tensor": [[2.22, 0, 0.12], [0.12, 2.22, 0], [0, 0.12, 2.22]]}, {"site": "Ca3", "mean": 2.37, "tensor": [[2.37, 0.06, 0.05], [0.05, 2.37, 0.06], [0.06, 0.05, 2.37]]}, {"site": "La", "mean": 4.01, "tensor": [[4.01, 0.13, 0.23], [0.23, 4.01, 0.13], [0.13, 0.23, 4.01]]}, {"site": "P", "mean": -3.58, "tensor": [[-4.1, -0.18, 0.39], [-0.28, -3.18, 0.26], [0.39, 0.1, -3.47]]}], "infrared_active_frequencies_cm-1": [72, 83, 107, 119, 128, 136, 154, 158, 173, 187, 189, 202, 212, 217, 232, 257, 259, 263, 278, 300], "permittivity_that_each_adds": [0.0, 0.04, 0.25, 0.1, 4.2, 1.42, 0.87, 0.01, 1.11, 1.07, 1.51, 0.08, 0.03, 0.54, 1.54, 1.16, 0.21, 0.09, 0.54, 0.07], "other_optical_frequencies_cm-1": [66, 85, 95, 128, 140, 141, 180, 189, 196, 226, 235, 249, 260, 269], "highest_polar_longitudinal_frequency_cm-1": 328}, "structure": {"cell": {"a": 8.844}, "sites": [["Ca", "4a", 0.0648, 0.0648, 0.0648], ["Ca", "4a", 0.5688, 0.5688, 0.5688], ["Ca", "4a", 0.8123, 0.8123, 0.8123], ["La", "4a", 0.3151, 0.3151, 0.3151], ["P", "12b", 0.0002, 0.2501, 0.3761]], "relaxed_in": "r²SCAN", "starting_structure": "a calculated one from the Alexandria database"}, "ground_state": {"method": "r²SCAN", "program": "dft", "energy_above_hull_meV_per_atom": 0, "magnetic_order": "none"}, "notes_on_the_results": {"notes": ["The k-mesh may be coarse for the vibrations. It wasn't refined further, since a small error in their forces would change the static permittivity by under 4%.", "Of the 14.9 that the ions add to the mean permittivity, 4.20 comes from the vibration at 128 cm⁻¹ (kinetic energy 40% P, 38% La and 23% Ca), 1.54 from that at 232 cm⁻¹ (61% P and 38% Ca) and 1.51 from that at 189 cm⁻¹ (78% Ca and 20% P). The lowest vibration that adds 0.1 or more is at 107 cm⁻¹ (75% Ca, 14% P and 11% La), and adds 0.25. The polar vibrations' mean frequency, weighted by what each adds and taken over inverse squares, is 160 cm⁻¹.", "The lowest optical vibration's kinetic energy is 72% La and 19% Ca, and the highest one's 91% P."]}, "run_times": {"this_property": ["r²SCAN DFPT Γ-point phonons, permittivity and Born charges with their ground state (28 atoms, 3×3×3 k-mesh, further k-points of its own for the field's response): 2.5 min on 16 vCPUs (Intel Xeon)."]}}